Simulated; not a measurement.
{"formula": "Ba3Ag3InTe6", "space_group": "Cmc2_1", "property": "relaxed structure and formation energy", "method": {"name": "r²SCAN+rVV10", "program": "dft"}, "notes": ["A learned potential took the relaxation's first steps, and DFT finished it. No distortion of lower symmetry was looked for, except any that an order of spins or orbitals brings, so the crystal may be unstable against one.", "The values with spin–orbit coupling rest on a further run, with no atom moved. All the others leave it out.", "The hull is built from a list of measured and predicted phases of these elements, in the same method. Most of those were relaxed by a learned potential and then loosely by DFT, which in a few left the potential's cell as it was.", "In our tests the cohesive energies of 22 transition metals missed by 0.4 eV per atom on average, and a compound carries its elements' errors in proportion.", "A label such as Ag1 counts that element's sites, in the structure's order.", "The formation energy is relative to fcc Ag, bcc Ba, fcc In and trigonal Te.", "Our list of phases has no other structure of this formula, so none was compared.", "r²SCAN+rVV10 puts Cu's and Ag's filled d levels too high, so such a compound's gap is typically 0.6 to 1.1 eV too narrow, and can close.", "With spin–orbit coupling a gap in r²SCAN+rVV10 is usually too narrow, so it needn't be nearer the real one than the gap without."], "caution": "Some of these results are doubtful; see the notes after them.", "values": {"formation_energy_eV_per_atom": -1.124, "energy_above_hull_meV_per_atom": 0, "cohesive_energy_eV_per_atom": 3.73, "band_gap_eV": 0.97, "gap_is_direct": true, "least_direct_gap_eV": 0.97, "density_g_per_cm3": 6.27, "volume_Å3_per_atom": 32.93, "magnetic_order": "none", "formation_energy_with_spin_orbit_eV_per_atom": -1.119, "band_gap_with_spin_orbit_eV": 0.84, "least_direct_gap_with_spin_orbit_eV": 0.84, "dimensions_of_bonding": 3, "is_polar": true, "nearest_neighbours_Å": {"In–Te": 2.78, "Ag–Te": 2.8, "Ag–Ag": 2.88, "Ba–Te": 3.46}, "neighbours": {"Ag1": "4 Te (2 at 2.80, 1 at 2.84 and 1 at 2.98 Å), 2 Ag at 2.95 Å and 1 Ba at 3.63 Å [AgTe₄, with angles of 93, 107, 109 and 123°; 1 more Ag at 3.57 Å]", "Ag2": "2 Ag at 2.88 Å, 4 Te (2 at 2.89, 1 at 2.90 and 1 at 2.92 Å) and 2 Ba at 3.70 and 3.79 Å [1 more Ag at 3.57 Å]", "Ag3": "4 Ag (2 at 2.88 and 2 at 2.95 Å) and 4 Te (1 at 2.89, 1 at 2.95 and 2 at 3.01 Å) [AgTe₄ tetrahedron, angles 97 to 119°]", "Ba1": "7 Te at 3.53 to 3.62 Å and 1 Ag at 3.63 Å", "Ba2": "7 Te at 3.46 to 3.60 Å and 1 Ag at 3.70 Å", "Ba3": "7 Te at 3.49 to 3.67 Å", "In": "4 Te (1 at 2.78, 1 at 2.81 and 2 at 2.85 Å) [InTe₄ tetrahedron, angles 96 to 117°]", "Te1": "1 In at 2.78 Å and 4 Ba (2 at 3.46 and 2 at 3.49 Å)", "Te2": "1 In at 2.81 Å, 1 Ag at 2.98 Å (In–Te–Ag 147°) and 4 Ba (2 at 3.50 and 2 at 3.53 Å)", "Te3": "4 Ag (1 at 2.84, 1 at 2.90 and 2 at 3.01 Å) and 4 Ba (2 at 3.57 and 2 at 3.58 Å)", "Te4": "3 Ag at 2.89 Å and 4 Ba (2 at 3.57 and 2 at 3.58 Å)", "Te5": "4 Ag (2 at 2.80, 1 at 2.92 and 1 at 2.95 Å) and 3 Ba (2 at 3.53 and 1 at 3.60 Å)", "Te6": "2 In at 2.85 Å (107° apart) and 2 Ba at 3.62 and 3.67 Å"}, "lowest_mixture_of_other_formulas": [{"formula": "BaAg2Te2", "space_group": "Pnma", "share_of_atoms": 0.577, "formation_energy_eV_per_atom": -0.917, "structure_is_from": "the Materials Project"}, {"formula": "BaIn2Te4", "space_group": "Cccm", "share_of_atoms": 0.269, "formation_energy_eV_per_atom": -0.959, "structure_is_from": "the Materials Project"}, {"formula": "BaTe", "space_group": "Fm-3m", "share_of_atoms": 0.154, "formation_energy_eV_per_atom": -2.114, "structure_is_from": "the Materials Project"}], "energy_above_that_mixture_meV_per_atom": -12}, "structure": {"cell": {"a": 4.578, "b": 28.007, "c": 13.353}, "sites": [["Ag", "4a", 0, 0.1757, 0], ["Ag", "4a", 0, 0.2692, 0.1817], ["Ag", "4a", 0, 0.2834, 0.6102], ["Ba", "4a", 0, 0.2971, 0.9037], ["Ba", "4a", 0, 0.3996, 0.2245], ["Ba", "4a", 0, 0.4206, 0.6186], ["In", "4a", 0, 0.0216, 0.4569], ["Te", "4a", 0, 0.0123, 0.6641], ["Te", "4a", 0, 0.0771, 0.9171], ["Te", "4a", 0, 0.1667, 0.2121], ["Te", "4a", 0, 0.1801, 0.6035], ["Te", "4a", 0, 0.2986, 0.3914], ["Te", "4a", 0, 0.4264, 0.8929]], "relaxed_in": "r²SCAN+rVV10", "before_relaxation": {"source": "a calculated one from the Open Quantum Materials Database", "space_group": "Cmc2_1", "cell": {"a": 4.615, "b": 28.179, "c": 13.508}, "sites": [["Ag", "4a", 0, 0.1739, 0], ["Ag", "4a", 0, 0.2705, 0.1853], ["Ag", "4a", 0, 0.2834, 0.6127], ["Ba", "4a", 0, 0.2968, 0.9066], ["Ba", "4a", 0, 0.3996, 0.2286], ["Ba", "4a", 0, 0.421, 0.6195], ["In", "4a", 0, 0.0231, 0.458], ["Te", "4a", 0, 0.0131, 0.6648], ["Te", "4a", 0, 0.0761, 0.9184], ["Te", "4a", 0, 0.167, 0.2128], ["Te", "4a", 0, 0.1798, 0.6053], ["Te", "4a", 0, 0.2986, 0.394], ["Te", "4a", 0, 0.4257, 0.8902]]}}, "notes_on_the_results": {"notes": ["Through its 4 Te, Ag1 shares edges with 2 Ag and 5 Ba, and corners with 5 Ag (Ag–Te–Ag 77 to 125°), 4 Ba and 1 In. Through its 4 Te, Ag2 shares a face with 1 Ba, edges with 2 Ag and 3 Ba, and corners with 6 Ag (Ag–Te–Ag 77 to 155°) and 6 Ba. Through its 4 Te, Ag3 shares edges with 4 Ag and 4 Ba, and corners with 3 Ag (Ag–Te–Ag 99 to 155°) and 7 Ba. Through its 7 Te, Ba1 shares faces with 3 Ba, edges with 7 Ag and 1 Ba, and corners with 8 Ag, 6 Ba and 2 In. Through its 7 Te, Ba2 shares faces with 1 Ag and 2 Ba, edges with 2 Ag and 3 Ba, and corners with 5 Ag, 8 Ba and 4 In. Through its 7 Te, Ba3 shares faces with 3 Ba, edges with 3 Ag, 2 Ba and 2 In, and corners with 4 Ag, 6 Ba and 2 In. Through its 4 Te, In shares edges with 2 Ba, and corners with 1 Ag, 8 Ba and 2 In (In–Te–In 107°).", "No moments survive from a start with parallel spins.", "The band gap is direct, at Γ.", "Its band edges weren't searched for again with spin–orbit coupling, so its gap with that may be too wide."], "on_the_method": {"known_error": "On compounds with a large volume per atom in our tests, it missed measured formation enthalpies by 0.06 eV per atom and volumes by 1.7% on average. Its competing phases and elements may have used any of our builds. Put on one zero, their energies agreed within 0.13 meV per atom in nine of ten, but about one magnetic run in fifty ended in another state."}}, "run_times": {"relaxation_and_ground_state": ["The learned potential PET-MAD, first guess at the structure, which DFT may not use (26 atoms): 19 s on 4 vCPUs (AMD EPYC).", "r²SCAN+rVV10 single point, 3 runs (26 atoms): from 23 s (10 k-points, spin-polarised) to 40 s (80 k-points) on 16 vCPUs (AMD EPYC), summing to 90 s.", "r²SCAN+rVV10 single point (26 atoms, 20 k-points): 44 s on 4 vCPUs (AMD EPYC).", "r²SCAN+rVV10 relaxation (26 atoms, 40 k-points, 7 steps): 59 s on 16 vCPUs (AMD EPYC).", "r²SCAN+rVV10 single point with band energies, 2 runs (26 atoms, 40 k-points): 28 s (bands at 4 k-points) and 54 s (bands at 54 k-points) on 16 vCPUs (AMD EPYC).", "r²SCAN+rVV10+SOC single point with band energies (26 atoms, 20 k-points, bands at 6 k-points): 81 s on 16 vCPUs (AMD EPYC).", "Together these used 87 vCPU-minutes."]}}